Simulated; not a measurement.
{"formula": "Ge2SeS", "space_group": "Pmc2_1", "property": "surface energy and band edges", "of": {"face": "(0 0 1)", "terminations": ["Ge, with Se at 0.21 Å beneath it as cut", "Ge, with S at 0.34 Å beneath it as cut"]}, "method": {"name": "r²SCAN+rVV10 on a slab", "program": "dft"}, "notes": ["The cut breaks no bond between nearest neighbours.", "The slab's two sides differ, so its energy and stress are their means, and any pair of numbers is in the order of the terminations.", "The slab is bare and stoichiometric. A learned potential (PET-OMat) chose its cut.", "The remaining notes are on the crystal's structure and ground state.", "The gap in r²SCAN+rVV10 is typically 20 to 30% too narrow, by our tests."], "caution": "Some of these results are doubtful; see the notes after them.", "values": {"mean_surface_energy_J_per_m2": null, "ionisation_energy_eV": null, "electron_affinity_eV": null}, "structure": {"cell": {"a": 3.703, "b": 4.499, "c": 10.748}, "sites": [["Ge", "2a", 0, 0.1086, 0], ["Ge", "2b", 0.5, 0.3558, 0.2485], ["Se", "2a", 0, 0.2617, 0.7685], ["S", "2b", 0.5, 0.2392, 0.4682]], "relaxed_in": "r²SCAN+rVV10", "starting_structure": "a calculated one from the Materials Project", "slab": {"atoms": 16, "thickness_A": 21.5, "surface_cell": {"a": 3.7, "b": 4.5, "gamma": 90.0}}}, "ground_state": {"method": "r²SCAN+rVV10", "program": "dft", "energy_above_hull_meV_per_atom": 31, "magnetic_order": "none"}, "notes_on_the_results": {"notes": ["As cut, the slab has an electric field inside, from a polar cut or from charge that passes between its sides, and it wasn't relaxed. Another termination of this face needn't have one. Such a field tilts a slab's levels, and makes its energy depend on its thickness. So its figures are unreliable, and none is given as a value."], "on_the_method": {"known_error": "None applies, since it gives no value."}}, "run_times": {"this_property": ["The learned potential PET-OMat, first guess at the structure, which DFT may not use (8 atoms): 10 s on 4 vCPUs (Intel Xeon).", "The learned potential PET-OMat, screening and relaxations of candidate slabs, 4 runs (at most 128 atoms): from 47 s (1 face) to 2.8 min (12 faces) on 16 vCPUs, summing to 5.5 min.", "r²SCAN+rVV10 single point, 8 runs: from 10 s (8 atoms, 90 k-points) to 48 s (24 atoms, 12 k-points, cell with vacuum) on 4 vCPUs (AMD EPYC), summing to 2.9 min.", "r²SCAN+rVV10 single point, 9 runs: from 14 s (32 atoms, 6 k-points, cell with vacuum) to 99 s (40 atoms, 60 k-points, cell with vacuum) on 16 vCPUs (AMD EPYC), summing to 4.6 min.", "r²SCAN+rVV10 relaxation in a fixed cell, 6 runs (cell with vacuum): from 27 s (32 atoms, 6 k-points, 7 steps) to 89 s (48 atoms, 6 k-points, 15 steps) on 16 vCPUs (AMD EPYC), summing to 4.6 min.", "r²SCAN+rVV10 single point with band energies, 3 runs (cell with vacuum): from 54 s (40 atoms, 12 k-points, bands at 21 k-points) to 62 s (48 atoms, 8 k-points, bands at 18 k-points) on 16 vCPUs (AMD EPYC), summing to 2.9 min.", "r²SCAN+rVV10 single point with band energies, 2 runs (8 atoms, bands at 1 k-point): 9 s (36 k-points) and 12 s (96 k-points) on 4 vCPUs (AMD EPYC).", "HSE06 single point with band energies (8 atoms, 96 k-points, bands at 4 k-points): 41 s on 16 vCPUs (AMD EPYC).", "HSE06 single point, 3 runs (cell with vacuum): from 3.5 min (24 atoms, 4 k-points) to 16 min (32 atoms, 6 k-points) on 16 vCPUs (AMD EPYC), summing to 24 min.", "Together these used 12 vCPU-hours.", "These runs were for 4 cuts of its faces together."]}}